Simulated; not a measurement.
{"formula": "CaMnSe2", "space_group": "R-3m", "property": "relaxed structure and formation energy", "method": {"name": "r²SCAN", "program": "dft", "known_error": "On compounds other than oxides and halides in our tests, it missed measured formation enthalpies by 0.06 eV per atom and volumes by 1.6% on average. Its competing phases and elements may have used one too. Put on one zero, their energies agreed within 0.13 meV per atom in nine of ten, but about one magnetic run in fifty ended in another state."}, "notes": ["A learned potential took the relaxation's first steps, and DFT finished it. No distortion of lower symmetry was looked for, except any that an order of spins or orbitals brings, so the crystal may be unstable against one.", "The hull is built from a list of measured and predicted phases of these elements, in the same method. Most of those were relaxed by a learned potential and then loosely by DFT, which in a few left the potential's cell as it was.", "In our tests the cohesive energies of 22 transition metals missed by 0.4 eV per atom on average, and a compound carries its elements' errors in proportion.", "The formation energy is relative to fcc Ca, antiferromagnetic δ-Mn (lower in r²SCAN than its usual form) and trigonal Se.", "Our list of phases has no other structure of this formula, so none was compared.", "The relaxed crystal is itself among the listed phases, one from the Materials Project.", "Its gap is called direct or indirect in the zone of the magnetic cell, which is 4 times as large as the crystal's primitive cell and folds its bands.", "r²SCAN can choose the wrong magnetic order, or give one to a crystal that really has none."], "caution": "Some of these results are doubtful; see the notes after them.", "structure": {"cell": {"a": 4.033, "c": 19.627}, "sites": [["Ca", "3a", 0, 0, 0], ["Mn", "3b", 0, 0, 0.5], ["Se", "6c", 0, 0, 0.2426]], "relaxed_in": "r²SCAN", "before_relaxation": {"source": "a calculated one from the Materials Project", "space_group": "R-3m", "cell": {"a": 4.045, "c": 19.585}, "sites": [["Ca", "3a", 0, 0, 0], ["Mn", "3b", 0, 0, 0.5], ["Se", "6c", 0, 0, 0.2419]]}}, "values": {"formation_energy_eV_per_atom": -1.573, "energy_above_hull_meV_per_atom": 59, "cohesive_energy_eV_per_atom": 4.17, "band_gap_eV": 1.92, "gap_is_direct": false, "least_direct_gap_eV": 2.03, "density_g_per_cm3": 4.56, "volume_Å3_per_atom": 23.04, "magnetic_order": "antiferromagnetic", "kind_of_order_is_decided_in_this_method": true, "net_moment_μB_per_formula_unit": 0.0, "dimensions_of_bonding": 3, "is_polar": false, "nearest_neighbours_Å": {"Mn–Se": 2.76, "Ca–Se": 2.93}, "neighbours": {"Ca": "6 Se at 2.93 Å [CaSe₆ octahedron, angles 87 to 93°]", "Mn": "6 Se at 2.76 Å [MnSe₆ octahedron, angles 86 to 94°]", "Se": "3 Mn at 2.76 Å and 3 Ca at 2.93 Å"}, "lowest_mixture_of_other_formulas": [{"formula": "CaSe", "space_group": "Fm-3m", "share_of_atoms": 0.5, "formation_energy_eV_per_atom": -2.324, "structure_is_from": "the Materials Project"}, {"formula": "MnSe", "space_group": "F-43m", "share_of_atoms": 0.5, "formation_energy_eV_per_atom": -0.94, "structure_is_from": "the Materials Project"}], "energy_above_that_mixture_meV_per_atom": 59}, "notes_on_the_results": {"notes": ["Through its 6 Se, Ca shares edges with 6 Ca and 6 Mn, and corners with 6 Mn. Through its 6 Se, Mn shares edges with 6 Ca and 6 Mn, and corners with 6 Ca.", "The MnSe in the mixture lies 40 meV per atom below its usual form, which is in space group Fm-3m (COD 1541251).", "Without a U, the gap in r²SCAN of a compound with moments on an open d shell can be several times too narrow."]}, "run_times": {"relaxation_and_ground_state": ["The learned potential PET-OMat, first guess at the structure, which DFT may not use (4 atoms): 7 s on 4 vCPUs (AMD EPYC).", "r²SCAN single point, 10 runs (spin-polarised): from 4 s (4 atoms, 108 k-points) to 17 s (4 atoms, 500 k-points) on 4 vCPUs, summing to 1.8 min.", "r²SCAN single point, 2 runs (spin-polarised): 10 s (16 atoms, 128 k-points) and 10 s (8 atoms, 256 k-points) on 16 vCPUs (AMD EPYC).", "r²SCAN relaxation (4 atoms, 108 k-points, spin-polarised, 5 steps): 11 s on 4 vCPUs (AMD EPYC).", "r²SCAN single point, 2 runs (spin-polarised): 14 s (8 atoms, 225 k-points) and 21 s (16 atoms, 120 k-points) on one H100 GPU.", "r²SCAN single point with band energies, 2 runs (16 atoms, 128 k-points, spin-polarised): 39 s (bands at 10 k-points) and 56 s (bands at 61 k-points) on 4 vCPUs (AMD EPYC).", "Together these used 20 vCPU-minutes and 35 s of an H100."]}}